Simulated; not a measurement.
{"formula": "Cs2AgVS4", "space_group": "Fddd", "property": "relaxed structure and ground state", "method": {"name": "RPBE", "program": "dft", "in_general": "The crystal is relaxed with density functional theory in a plane-wave PAW code, using RPBE, a GGA functional, with spin. DFT starts from a learned potential's guess (PET-MAD or PET-OMat) where that lies near the starting structure, and from the starting structure too where the guess goes far. A few collinear magnetic orders are tried wherever a moment survives, and the relaxation keeps the starting symmetry unless such an order lowers it. All this is at 0 K, for perfectly ordered crystals, without zero-point energy, spin–orbit coupling, a Hubbard U or long-range dispersion forces."}, "values": {"volume_Å3_per_atom": 36.14, "density_g_per_cm3": 3.18, "formation_energy_eV_per_atom": -0.992, "band_gap_eV": 1.38, "least_direct_gap_eV": 1.55, "magnetic_order": "none"}, "structure": {"origin_choice": 2, "cell": {"a": 5.984, "b": 14.902, "c": 25.939}, "sites": [["Cs", "16g", 0.125, 0.125, 0.449], ["Ag", "8a", 0.125, 0.125, 0.125], ["V", "8b", 0.125, 0.125, 0.625], ["S", "32h", 0.0753, 0.2871, 0.9248]], "relaxed_in": "RPBE", "starting_structure": "a measured one from the Crystallography Open Database", "before_relaxation": {"space_group": "Fddd", "origin_choice": 2, "cell": {"a": 5.846, "b": 13.943, "c": 24.241}, "sites": [["Cs", "16g", 0.125, 0.125, 0.446], ["Ag", "8a", 0.125, 0.125, 0.125], ["V", "8b", 0.125, 0.125, 0.625], ["S", "32h", 0.0788, 0.2821, 0.9278]]}}, "measured": ["Measured at an unlisted temperature: a = 5.846 Å, b = 13.943 Å and c = 24.241 Å (Tillinski et al., Zeitschrift für anorganische und allgemeine Chemie, 1998; COD 1509287). The relaxed volume is 17.1% larger. In the measured cell, the relaxed fractional coordinates put every atom within 0.11 Å of its measured place."], "notes_on_the_results": {"notes": ["Relaxed Cs₂AgVS₄: space group Fddd, 16 atoms in the primitive cell, 36.14 Å³ per atom, 3.18 g/cm³", "Neighbours: Cs has 8 S at 3.67 to 4.13 Å. Ag has 4 S at 2.57 Å and 2 V at 2.99 Å [AgS₄ tetrahedron, angles 91 to 120°]. V has 4 S at 2.20 Å and 2 Ag at 2.99 Å [VS₄ tetrahedron, angles 107 to 114°]. S has 1 V at 2.20 Å, 1 Ag at 2.57 Å (V–S–Ag 77°) and 4 Cs at 3.67 to 4.13 Å.", "Formation energy: −0.992 eV per atom, from bcc Cs (space group Im-3m), fcc Ag (space group Fm-3m), bcc V (space group Im-3m) and orthorhombic S₈ (space group Fddd).", "Magnetism: no moments survive from a start with parallel spins.", "Band gap (RPBE): 1.38 eV, indirect, from a point near k = (0.52, 0, 0.11) to Γ. The least direct gap is 1.55 eV, at a point near k = (0.49, 0, 0.05). Here k is in the reciprocal axes of the conventional cell."]}, "run_times": {"this_calculation": ["RPBE single point (16 atoms, 20 k-points, spin-polarised): 21 s on 4 vCPUs (AMD EPYC).", "RPBE relaxation, 2 runs (16 atoms, 20 k-points): 18 s (4 steps) and 29 s (6 steps) on 4 vCPUs (AMD EPYC).", "RPBE relaxation (16 atoms, 80 k-points, 2 steps): 6 s on 16 vCPUs (AMD EPYC).", "RPBE single point with band energies, 2 runs (16 atoms, 20 k-points): 7 s (bands at 46 k-points) and 8 s (bands at 45 k-points) on 16 vCPUs (AMD EPYC).", "RPBE single point with band energies (16 atoms, 20 k-points, bands at 29 k-points): 45 s on 4 vCPUs (AMD EPYC).", "Together these used 13 vCPU-minutes."]}}